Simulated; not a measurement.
{"material": "BiAl₀.₇₅Sc₀.₂₅O₃/PbTiO₃ on BiAl₀.₇₅Sc₀.₂₅O₃(001)", "family": "junctions of perovskite oxides", "design": {"substrate": "BiAl0.75Sc0.25O3", "face": "001", "first": "BiAl0.75Sc0.25O3", "second": "PbTiO3"}, "junction": "BiAl₀.₇₅Sc₀.₂₅O₃/PbTiO₃ on BiAl₀.₇₅Sc₀.₂₅O₃(001)", "structure": "perovskite", "substrate": "BiAl₀.₇₅Sc₀.₂₅O₃", "face": "(001)", "method": {"program": "dft", "version": "0.2.0 for most permittivities and relaxations of superlattices", "settings": "PAW at 520 eV. Each layer is relaxed in r²SCAN as a strained bulk crystal. Its band edges are those of a dielectric-dependent hybrid, which is PBE0 with its share of exact exchange set once to the inverse of the layer's electronic permittivity in r²SCAN. r²SCAN adds the shifts from a finer k-mesh and from spin–orbit coupling. The potentials at the atoms of an r²SCAN superlattice line up the two layers, whose middles are held while the interfaces relax, and the barriers are the mean of its two interfaces'."}, "check_against_measurements": {"summary": "The barrier for holes was compared with five measured junctions (Schafranek et al., 2011; Treske et al., 2015; Baniecki et al., 2017; Kim et al., 2019; Hoffmann et al., 2026), which are too few for a verdict. Two of the five are photoemission values that their authors think 0.3 and 0.4 eV too small, and two more junctions were left out since laboratories disagree. Its mean error was 0.58 eV in a value, more than the measured values' mean size of 0.34 eV, and 0.43 eV in a change between two junctions, which beats predicting no change (0.73 eV) only through one of the five. Two barriers calculated as 1.1 eV were measured as 0.16 and 0.30 eV, and one calculated as −0.54 eV as 0.15 eV. HSE06, which hadn't been chosen beforehand, did better on the same five, with 0.37 eV in a value and 0.16 eV in a change. The barrier for electrons did worse than predicting no change, with a mean error of 1.2 eV on six junctions, whose values were derived from valence offsets and gaps, or from tunnelling fits that their authors call underestimates (Kim et al., 2017 and 2019; Cho et al., 2021). Alloys and the gaps are unchecked.", "properties": {"barrier for holes": {"bar": "missed, with too few cases, an error in a change of 0.43 eV, against a bar of 0.35 and 0.73 for predicting no change, and an error in a value of 0.58 eV, against a bar of 0.17", "least_change_taken_as_resolved": "0.75 eV"}}, "failed": {"barrier for electrons": "an error in a change of 0.83 eV, against a bar of 0.13 and 0.27 for predicting no change"}}, "warnings": "An alloy is one small ordered cell, the interfaces are undoped, and the atoms don't vibrate. Whether a layer could be grown, or would relax its strain, separate or take another structure, is untested. Each bulk layer keeps a centre of inversion, so a ferroelectric is calculated unpolarised. The superlattice's free planes can polarise. In five junctions with a titanate, barring their moves in the plane changed the r²SCAN line-up by up to 0.05 eV. Relaxed in the DFT code's r²SCAN, eleven alloys' lattice constants lay from 0.1% below to 0.8% above the interpolated ones, so an alloy's strains can be out by that much. Two B cations in equal amounts are in rock-salt order, whose gap may be far from a random alloy's. The layers share an AO plane at one interface and a BO₂ plane at the other, and the barriers are the mean of the two. Those planes leave no charge even where the cations' valences differ, so any electron gas is left out.", "definitions": "The barrier for electrons is the second layer's conduction edge less the first's, and that for holes is the first's valence edge less the second's. Of the four methods, the last is the result, and the only one that the check against measurements speaks of. The substrate only sets the lattice in the plane. Strain is positive under tension, against a lattice that in an alloy is interpolated linearly between calculated ones.", "barriers_from_the_first_layer_into_the_second_eV": {"r²SCAN": {"electrons": -1.312, "holes": 0.012}, "HSE06": {"electrons": -0.951, "holes": -0.153}, "dielectric-dependent hybrid": {"electrons": -1.138, "holes": -0.236}, "that hybrid with spin–orbit coupling": {"electrons": -0.575, "holes": -0.267}}, "calculated_alignment": "straddling (type I)", "layers": [{"material": "BiAl₀.₇₅Sc₀.₂₅O₃", "is_an_ordered_model_of_an_alloy": true, "strains_along_the_cell_vectors_in_the_plane_percent": [0.0, 0.0], "principal_strains_in_the_plane_percent": [0.0, 0.0], "strain_along_the_growth_percent": 0.2, "mean_bonds_A": {"Al–O": 1.935, "Sc–O": 2.077}, "mean_B_O_B_angles_degrees": {"in the plane": 154.7, "across the plane": 155.2}, "electronic_permittivity_r2scan": 6.11, "share_of_exact_exchange": 0.164, "orbitals_of_the_edges_r2scan": {"valence": {"O 2s": 0.008, "O 2p": 0.837, "Bi 6s": 0.137, "Bi 6p": 0.007}, "conduction": {"O 2s": 0.129, "O 2p": 0.162, "Sc 3d": 0.034, "Bi 6p": 0.666}}, "gap_eV": {"r²SCAN": 2.937, "HSE06": 3.546, "dielectric-dependent hybrid": 3.639, "that hybrid with spin–orbit coupling": 3.084}, "structure_before_relaxing_A": {"symbols": ["O", "O", "O", "O", "O", "O", "O", "O", "O", "O", "O", "O", "Al", "Al", "Al", "Sc", "Bi", "Bi", "Bi", "Bi"], "cell": [[5.437, 0.0, 0.0], [0.0, 5.437, 0.0], [0.0, 0.0, 7.688]], "positions": [[1.223325, 1.495175, -0.192227], [3.941825, 1.223325, 0.192227], [1.495175, 4.213675, -0.192227], [4.213675, 3.941825, 0.192227], [0.271812, 0.0, 1.922], [2.446688, 2.7185, 1.922], [1.223325, 1.495175, 4.036227], [3.941825, 1.223325, 3.651773], [1.495175, 4.213675, 4.036227], [4.213675, 3.941825, 3.651773], [-0.271812, 0.0, 5.766], [2.990312, 2.7185, 5.766], [0.0, 0.0, 0.0], [2.7185, 2.7185, 0.0], [0.0, 0.0, 3.844], [2.7185, 2.7185, 3.844], [2.7185, 0.0, 1.922], [0.0, 2.7185, 1.922], [2.7185, 0.0, 5.766], [0.0, 2.7185, 5.766]]}, "structure_after_relaxing_A": {"symbols": ["O", "O", "O", "O", "O", "O", "O", "O", "O", "O", "O", "O", "Al", "Al", "Al", "Sc", "Bi", "Bi", "Bi", "Bi"], "cell": [[5.437, 0.0, 0.0], [-0.0, 5.437, 0.0], [0.010353, 0.004269, 7.703008]], "positions": [[1.199968, 1.512266, 7.392929], [3.894954, 1.173644, 0.301328], [1.552399, 4.267625, 7.401681], [4.247384, 3.929003, 0.310079], [0.417557, 0.113784, 1.888332], [2.312022, 2.784809, 1.815515], [1.017612, 1.565013, 4.106385], [3.914105, 1.05407, 3.515189], [1.533248, 4.387199, 4.187819], [4.42974, 3.876255, 3.596623], [5.029795, -0.109515, 5.814676], [3.13533, 2.65646, 5.887493], [-0.0, -0.0, -0.0], [2.7185, 2.7185, -0.0], [0.005176, 0.002134, 3.851504], [2.723676, 2.720634, 3.851504], [2.791684, -0.168188, 1.849913], [0.002257, 2.466218, 1.923611], [2.655669, 0.172457, 5.853096], [0.008096, 2.975051, 5.779398]]}}, {"material": "PbTiO₃", "is_an_ordered_model_of_an_alloy": false, "strains_along_the_cell_vectors_in_the_plane_percent": [-2.28, -2.28], "principal_strains_in_the_plane_percent": [-2.28, -2.28], "strain_along_the_growth_percent": 2.31, "mean_bonds_A": {"Ti–O": 1.961}, "mean_B_O_B_angles_degrees": {"in the plane": 167.1, "across the plane": 180.0}, "electronic_permittivity_r2scan": 7.61, "share_of_exact_exchange": 0.131, "orbitals_of_the_edges_r2scan": {"valence": {"O 2p": 0.714, "Pb 6s": 0.282}, "conduction": {"Ti 3d": 1.0}}, "gap_eV": {"r²SCAN": 1.637, "HSE06": 2.443, "dielectric-dependent hybrid": 2.266, "that hybrid with spin–orbit coupling": 2.242}, "structure_before_relaxing_A": {"symbols": ["O", "O", "O", "O", "O", "O", "O", "O", "O", "O", "O", "O", "Ti", "Ti", "Ti", "Ti", "Pb", "Pb", "Pb", "Pb"], "cell": [[5.437, 0.0, 0.0], [0.0, 5.437, 0.0], [0.0, 0.0, 7.978775]], "positions": [[1.223325, 1.495175, -0.199461], [3.941825, 1.223325, 0.199461], [1.495175, 4.213675, -0.199461], [4.213675, 3.941825, 0.199461], [0.271861, 0.0, 1.994694], [2.446639, 2.7185, 1.994694], [1.495175, 1.223325, 4.188849], [4.213675, 1.495175, 3.789926], [1.223325, 3.941825, 4.188849], [3.941825, 4.213675, 3.789926], [-0.271861, 0.0, 5.984081], [2.990361, 2.7185, 5.984081], [0.0, 0.0, 0.0], [2.7185, 2.7185, 0.0], [0.0, 0.0, 3.989388], [2.7185, 2.7185, 3.989388], [2.7185, 0.0, 1.994694], [0.0, 2.7185, 1.994694], [2.7185, 0.0, 5.984081], [0.0, 2.7185, 5.984081]]}, "structure_after_relaxing_A": {"symbols": ["O", "O", "O", "O", "O", "O", "O", "O", "O", "O", "O", "O", "Ti", "Ti", "Ti", "Ti", "Pb", "Pb", "Pb", "Pb"], "cell": [[5.437, 0.0, 0.0], [0.0, 5.437, 0.0], [0.0, -0.000549, 8.051096]], "positions": [[1.205993, 1.511943, 8.051149], [3.924493, 1.206008, -5.3e-05], [1.512507, 4.230443, 8.051149], [4.231007, 3.924508, -5.3e-05], [-5.1e-05, -0.000137, 2.012774], [2.718551, 2.718363, 2.012774], [1.512507, 1.205733, 4.025495], [4.231007, 1.512218, 4.025601], [1.205993, 3.924233, 4.025495], [3.924493, 4.230718, 4.025601], [5.437051, -0.000412, 6.038322], [2.718449, 2.718088, 6.038322], [-0.0, 0.0, -0.0], [2.7185, 2.7185, -0.0], [-0.0, -0.000275, 4.025548], [2.7185, 2.718225, 4.025548], [2.717984, -0.000137, 2.012774], [0.000516, 2.718363, 2.012774], [2.719016, -0.000412, 6.038322], [-0.000516, 2.718088, 6.038322]]}}], "superlattice": {"thicknesses_A": {"BiAl₀.₇₅Sc₀.₂₅O₃": 21.2, "PbTiO₃": 26.2}, "atoms_held": [1, 3, 6, 8, 11, 14, 17, 20, 23, 26, 29, 31, 34, 36, 39, 42, 45, 48, 51, 53, 56, 59, 63, 66, 70, 73, 76, 79, 82, 85, 89, 92, 95, 98, 102, 105, 108, 111, 115, 118], "structure_before_relaxing_A": {"symbols": ["O", "O", "O", "O", "O", "O", "O", "O", "O", "O", "O", "O", "O", "O", "O", "O", "O", "O", "O", "O", "O", "O", "O", "O", "O", "O", "O", "O", "O", "O", "O", "O", "O", "Al", "Al", "Al", "Al", "Al", "Al", "Al", "Al", "Sc", "Sc", "Sc", "Bi", "Bi", "Bi", "Bi", "Bi", "Bi", "Bi", "Bi", "Bi", "Bi", "Bi", "O", "O", "O", "O", "O", "O", "O", "O", "O", "O", "O", "O", "O", "O", "O", "O", "O", "O", "O", "O", "O", "O", "O", "O", "O", "O", "O", "O", "O", "O", "O", "O", "O", "O", "O", "O", "O", "O", "O", "Ti", "Ti", "Ti", "Ti", "Ti", "Ti", "Ti", "Ti", "Ti", "Ti", "Ti", "Ti", "Ti", "Pb", "Pb", "Pb", "Pb", "Pb", "Pb", "Pb", "Pb", "Pb", "Pb", "Pb", "Pb", "Pb"], "cell": [[5.437, 0.0, 0.0], [-0.0, 5.437, 0.0], [0.028471, 0.009956, 47.349334]], "positions": [[1.218086, 1.517953, 47.039255], [1.199968, 1.512266, 7.392929], [1.210321, 1.516535, 15.095937], [3.905307, 1.177913, 8.004336], [3.91566, 1.182182, 15.707344], [1.570517, 4.273312, 47.048007], [1.552399, 4.267625, 7.401681], [1.562752, 4.271894, 15.104689], [4.257737, 3.933272, 8.013087], [4.26809, 3.937541, 15.716095], [0.417557, 0.113784, 1.888332], [0.42791, 0.118053, 9.59134], [0.438263, 0.122322, 17.294348], [2.312022, 2.784809, 1.815515], [2.322375, 2.789078, 9.518523], [2.332728, 2.793347, 17.221531], [1.017612, 1.565013, 4.106385], [1.027965, 1.569282, 11.809393], [1.038318, 1.573551, 19.512401], [3.914105, 1.05407, 3.515189], [3.924458, 1.058339, 11.218197], [3.934811, 1.062608, 18.921205], [1.533248, 4.387199, 4.187819], [1.543601, 4.391468, 11.890827], [1.553954, 4.395737, 19.593835], [4.42974, 3.876255, 3.596623], [4.440093, 3.880524, 11.299631], [4.450446, 3.884793, 19.002639], [5.029795, 5.327485, 5.814676], [5.040148, 5.331754, 13.517684], [3.13533, 2.65646, 5.887493], [3.145683, 2.660729, 13.590501], [3.156036, 2.664998, 21.293509], [0.0, 0.0, -0.0], [0.010353, 0.004269, 7.703008], [0.020706, 0.008538, 15.406016], [2.728853, 2.722769, 7.703008], [2.739206, 2.727038, 15.406016], [0.005176, 0.002134, 3.851504], [0.015529, 0.006403, 11.554512], [0.025882, 0.010672, 19.25752], [2.723676, 2.720634, 3.851504], [2.734029, 2.724903, 11.554512], [2.744382, 2.729172, 19.25752], [2.791684, 5.268812, 1.849913], [2.802037, 5.273081, 9.552921], [2.81239, 5.27735, 17.255929], [0.002257, 2.466218, 1.923611], [0.01261, 2.470487, 9.626619], [0.022963, 2.474756, 17.329627], [2.655669, 0.172457, 5.853096], [2.666022, 0.176726, 13.556104], [0.008096, 2.975051, 5.779398], [0.018449, 2.97932, 13.482406], [0.028802, 2.983589, 21.185414], [1.234464, 1.524095, 23.196099], [1.234464, 1.523546, 31.247195], [1.234464, 1.522997, 39.298291], [3.952964, 1.217611, 23.195993], [3.952964, 1.217062, 31.247089], [3.952964, 1.216513, 39.298185], [3.952964, 1.215964, 47.349281], [1.540978, 4.242595, 23.196099], [1.540978, 4.242046, 31.247195], [1.540978, 4.241497, 39.298291], [4.259478, 3.936111, 23.195993], [4.259478, 3.935562, 31.247089], [4.259478, 3.935013, 39.298185], [4.259478, 3.934464, 47.349281], [0.02842, 0.011466, 25.20882], [0.02842, 0.010917, 33.259916], [0.02842, 0.010368, 41.311012], [2.747022, 2.729966, 25.20882], [2.747022, 2.729417, 33.259916], [2.747022, 2.728868, 41.311012], [1.540978, 1.217336, 27.221541], [1.540978, 1.216787, 35.272637], [1.540978, 1.216238, 43.323733], [4.259478, 1.523821, 27.221647], [4.259478, 1.523272, 35.272743], [4.259478, 1.522723, 43.323839], [1.234464, 3.935836, 27.221541], [1.234464, 3.935287, 35.272637], [1.234464, 3.934738, 43.323733], [3.952964, 4.242321, 27.221647], [3.952964, 4.241772, 35.272743], [3.952964, 4.241223, 43.323839], [0.028522, 0.01174, 21.183272], [0.028522, 0.011191, 29.234368], [0.028522, 0.010642, 37.285464], [0.028522, 0.010093, 45.33656], [2.74692, 2.729691, 29.234368], [2.74692, 2.729142, 37.285464], [2.74692, 2.728593, 45.33656], [0.028471, 0.011603, 23.196046], [0.028471, 0.011054, 31.247142], [0.028471, 0.010505, 39.298238], [2.746971, 2.730103, 23.196046], [2.746971, 2.729554, 31.247142], [2.746971, 2.729005, 39.298238], [2.7185, 2.7185, 0.0], [0.028471, 0.011328, 27.221594], [0.028471, 0.010779, 35.27269], [0.028471, 0.01023, 43.323786], [2.746971, 2.729828, 27.221594], [2.746971, 2.729279, 35.27269], [2.746971, 2.72873, 43.323786], [2.746455, 0.011466, 25.20882], [2.746455, 0.010917, 33.259916], [2.746455, 0.010368, 41.311012], [0.028987, 2.729966, 25.20882], [0.028987, 2.729417, 33.259916], [0.028987, 2.728868, 41.311012], [2.747487, 0.01174, 21.183272], [2.747487, 0.011191, 29.234368], [2.747487, 0.010642, 37.285464], [2.747487, 0.010093, 45.33656], [0.027955, 2.729691, 29.234368], [0.027955, 2.729142, 37.285464], [0.027955, 2.728593, 45.33656]]}, "structure_after_relaxing_A": {"symbols": ["O", "O", "O", "O", "O", "O", "O", "O", "O", "O", "O", "O", "O", "O", "O", "O", "O", "O", "O", "O", "O", "O", "O", "O", "O", "O", "O", "O", "O", "O", "O", "O", "O", "Al", "Al", "Al", "Al", "Al", "Al", "Al", "Al", "Sc", "Sc", "Sc", "Bi", "Bi", "Bi", "Bi", "Bi", "Bi", "Bi", "Bi", "Bi", "Bi", "Bi", "O", "O", "O", "O", "O", "O", "O", "O", "O", "O", "O", "O", "O", "O", "O", "O", "O", "O", "O", "O", "O", "O", "O", "O", "O", "O", "O", "O", "O", "O", "O", "O", "O", "O", "O", "O", "O", "O", "O", "Ti", "Ti", "Ti", "Ti", "Ti", "Ti", "Ti", "Ti", "Ti", "Ti", "Ti", "Ti", "Ti", "Pb", "Pb", "Pb", "Pb", "Pb", "Pb", "Pb", "Pb", "Pb", "Pb", "Pb", "Pb", "Pb"], "cell": [[5.437, 0.0, 0.0], [0.0, 5.437, 0.0], [0.028471, 0.009956, 47.349334]], "positions": [[1.269167, 1.469663, 47.203055], [1.199968, 1.512266, 7.392929], [1.214575, 1.522563, 15.107256], [3.905307, 1.177913, 8.004336], [3.944948, 1.207227, 15.692519], [1.531832, 4.287682, 47.194002], [1.552399, 4.267625, 7.401681], [1.570989, 4.283702, 15.106381], [4.257737, 3.933272, 8.013087], [4.285768, 3.925699, 15.677811], [0.36033, 0.079024, 1.905318], [0.42791, 0.118053, 9.59134], [0.404674, 0.119956, 17.260049], [2.395733, 2.876842, 1.855111], [2.322375, 2.789078, 9.518523], [2.371114, 2.819046, 17.196255], [1.014392, 1.568657, 4.060569], [1.027965, 1.569282, 11.809393], [1.009558, 1.588646, 19.446613], [3.961434, 1.104287, 3.492968], [3.924458, 1.058339, 11.218197], [3.943817, 1.05857, 18.91696], [1.547302, 4.405022, 4.181165], [1.543601, 4.391468, 11.890827], [1.592079, 4.415623, 19.347467], [4.45251, 3.848665, 3.670656], [4.440093, 3.880524, 11.299631], [4.469807, 3.85624, 19.132613], [5.04017, 5.325826, 5.817477], [5.040148, 5.331754, 13.517684], [3.128246, 2.677677, 5.900599], [3.145683, 2.660729, 13.590501], [3.08365, 2.741841, 21.292666], [-0.001802, -0.046783, -0.055628], [0.010353, 0.004269, 7.703008], [-0.013607, 0.009045, 15.384424], [2.728853, 2.722769, 7.703008], [2.759375, 2.718808, 15.392546], [-0.015319, -0.012104, 3.858501], [0.015529, 0.006403, 11.554512], [0.043025, 0.016005, 19.20654], [2.724856, 2.710799, 3.879955], [2.734029, 2.724903, 11.554512], [2.686784, 2.688869, 19.230626], [2.627805, 5.153269, 1.702612], [2.802037, 5.273081, 9.552921], [2.685281, 5.222891, 17.273212], [-0.077193, 2.372837, 2.016751], [0.01261, 2.470487, 9.626619], [-0.029978, 2.444043, 17.282331], [2.628708, 0.148886, 5.866937], [2.666022, 0.176726, 13.556104], [-0.027574, 2.985021, 5.764299], [0.018449, 2.97932, 13.482406], [-0.127613, 3.028467, 21.102277], [1.315387, 1.473672, 23.114612], [1.234464, 1.523546, 31.247195], [1.228517, 1.566946, 39.274813], [4.018929, 1.21406, 23.342719], [3.952964, 1.217062, 31.247089], [3.965948, 1.262763, 39.317677], [4.042356, 1.267675, 47.523778], [1.575657, 4.203615, 23.150928], [1.540978, 4.242046, 31.247195], [1.564724, 4.283337, 39.280001], [4.337954, 3.898067, 23.319911], [4.259478, 3.935562, 31.247089], [4.249732, 3.970662, 39.312863], [4.207555, 4.032048, 47.498969], [0.161956, -0.033802, 25.242176], [0.02842, 0.010917, 33.259916], [0.089079, 0.067017, 41.286489], [2.723394, 2.694611, 25.24197], [2.747022, 2.729417, 33.259916], [2.698893, 2.777335, 41.310676], [1.565889, 1.201067, 27.271252], [1.540978, 1.216787, 35.272637], [1.467795, 1.325579, 43.367454], [4.252028, 1.45934, 27.222502], [4.259478, 1.523272, 35.272743], [4.23122, 1.526583, 43.268251], [1.292832, 3.937186, 27.286374], [1.234464, 3.935287, 35.272637], [1.314366, 4.047991, 43.387563], [4.03684, 4.162756, 27.210805], [3.952964, 4.241772, 35.272743], [3.993689, 4.232742, 43.26006], [-0.12637, -0.143235, 21.223073], [0.035837, -0.009741, 29.250917], [0.028522, 0.010642, 37.285464], [-0.090589, 0.055918, 45.340439], [2.786744, 2.702826, 29.251464], [2.74692, 2.729142, 37.285464], [2.871218, 2.765919, 45.321792], [-0.003044, 0.093117, 23.231252], [0.028471, 0.011054, 31.247142], [0.025497, -0.037011, 39.332137], [2.73823, 2.793696, 23.273125], [2.746971, 2.729554, 31.247142], [2.729271, 2.685855, 39.262841], [2.691283, 2.637342, -0.124432], [0.02468, 0.060305, 27.239246], [0.028471, 0.010779, 35.27269], [-0.005377, -0.046806, 43.401981], [2.725679, 2.772509, 27.259441], [2.746971, 2.729279, 35.27269], [2.73954, 2.665722, 43.252901], [2.703099, 0.092504, 25.256926], [2.746455, 0.010917, 33.259916], [2.710481, -0.085325, 41.298543], [-0.00744, 2.825803, 25.23545], [0.028987, 2.729417, 33.259916], [0.01177, 2.622152, 41.305049], [2.651774, 0.112297, 21.192536], [2.733063, 0.050525, 29.25175], [2.747487, 0.010642, 37.285464], [2.707026, -0.107125, 45.295536], [0.003013, 2.774424, 29.252202], [0.027955, 2.729142, 37.285464], [0.00255, 2.636756, 45.327675]]}}, "run_times": ["r²SCAN relaxation of a strained layer in the DFT code, 4 runs (20 atoms): 44 to 79 s each on 16 vCPUs (Intel Xeon).", "r²SCAN bands and permittivity of a strained layer in the DFT code, 2 runs (20 atoms): 169 to 192 s each on 16 vCPUs (Intel Xeon).", "r²SCAN, HSE06, dielectric-dependent hybrid and spin–orbit levels of a strained layer in the DFT code, 2 runs (20 atoms): 240 to 264 s each on 16 vCPUs (Intel Xeon).", "r²SCAN relaxation of the superlattice (120 atoms): 485 s on 16 vCPUs (Intel Xeon)."]}